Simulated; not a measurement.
{"formula": "SrCaCu2", "space_group": "R3m", "property": "electric field gradients and quadrupole couplings", "method": {"name": "r²SCAN+rVV10", "program": "dft", "known_error": "In our tests on 74 crystals, 83 quadrupole couplings of various elements lay typically 10% from the measured ones, and within 25% four times in five, though small ones can be far off."}, "notes": ["The gradients are for atoms at rest. Vzz is the tensor's principal value of largest size. A coupling is the size of eQVzz/h, for the isotope's tabulated quadrupole moment Q (Stone, IAEA, INDC(NDS)-0833, 2021). A site's number counts its element's sites in the structure's order."], "caution": "Some of these results are doubtful; see the notes after them.", "values": {"sites": {"Sr": {"Vzz_1e21_V_per_m2": -1.96, "asymmetry": 0.0, "isotope": "87Sr", "quadrupole_coupling_size_MHz": 14.4, "highest_NQR_line_MHz": 2.4}, "Ca": {"Vzz_1e21_V_per_m2": 0.05, "asymmetry": 0.0, "isotope": "43Ca", "quadrupole_coupling_size_MHz": 0.054, "highest_NQR_line_MHz": 0.012}, "Cu1": {"Vzz_1e21_V_per_m2": 4.39, "asymmetry": 0.0, "Vzz_axis": "along c", "isotope": "63Cu", "quadrupole_coupling_size_MHz": 23.3, "highest_NQR_line_MHz": 11.7}, "Cu2": {"Vzz_1e21_V_per_m2": 4.5, "asymmetry": 0.0, "Vzz_axis": "along c", "isotope": "63Cu", "quadrupole_coupling_size_MHz": 23.9, "highest_NQR_line_MHz": 12.0}}}, "structure": {"cell": {"a": 4.2, "c": 22.222}, "sites": [["Sr", "3a", 0, 0, 0], ["Ca", "3a", 0, 0, 0.1733], ["Cu", "3a", 0, 0, 0.4256], ["Cu", "3a", 0, 0, 0.7595]], "relaxed_in": "r²SCAN+rVV10", "starting_structure": "a guess, made by putting other elements into another crystal's structure, and relaxing or resizing it with learned potentials"}, "ground_state": {"method": "r²SCAN+rVV10", "program": "dft", "energy_above_hull_meV_per_atom": 13, "magnetic_order": "none"}, "notes_on_the_results": {"notes": ["By Löwdin's projections, Cu1's d orbitals hold 9.78 electrons, and dxy + dx²−y² − (dxz + dyz)/2 − dz² is −0.01, with z along the axis of Vzz; Cu2's d orbitals hold 9.79 electrons, and dxy + dx²−y² − (dxz + dyz)/2 − dz² is −0.01, with z along the axis of Vzz. These counts move charge from anions to cations, so they compare only between sites with like neighbours, and to about 0.03 electron. A positive imbalance makes Vzz more positive, but uneven p orbitals, which aren't counted, often outweigh it.", "At Sr and Ca, a coarser mesh of k-points may change the gradient by up to a quarter, or by 0.04 × 10²¹ V/m² where it is small.", "The remaining notes are on the crystal's structure and ground state.", "Learned potentials relaxed some other structures of this formula and put them higher, and DFT didn't calculate them, so one may still be lower."]}, "run_times": {"this_property": ["r²SCAN+rVV10 single point with electric field gradients, 2 runs (4 atoms): 14 s (4,000 k-points) and 26 s (10,584 k-points) on 16 vCPUs (AMD EPYC).", "r²SCAN+rVV10 single point (4 atoms, 2,048 k-points): 39 s on 4 vCPUs (AMD EPYC).", "Together these used 13 vCPU-minutes."]}}